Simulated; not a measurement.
{"formula": "Ta2VRh9", "space_group": "P4/mmm", "property": "plasma frequency and Fermi velocity", "method": {"name": "r²SCAN", "program": "The DFT code and BoltzTraP2 26.3.1", "known_error": "In our tests on 28 metals, its plasma frequencies missed the measured ones by 13% in the median and were mostly too high, most of all in the magnets Fe and FeSn, at 1.7 and 2.6 times the measured."}, "notes": ["BoltzTraP2 interpolated the bands from 1944 irreducible k-points. The sums over the Fermi surface are at 300 K, without spin–orbit coupling. The plasma frequency is Drude's, unscreened. All electrons are taken to have one mean free path λ, which isn't calculated. Correlations that make electrons heavier are left out."], "structure": {"cell": {"a": 3.836, "c": 11.497}, "sites": [["Ta", "2g", 0, 0, 0.3311], ["V", "1a", 0, 0, 0], ["Rh", "1c", 0.5, 0.5, 0], ["Rh", "2e", 0, 0.5, 0.5], ["Rh", "2h", 0.5, 0.5, 0.3312], ["Rh", "4i", 0, 0.5, 0.1608]], "relaxed_in": "r²SCAN", "starting_structure": "a calculated one from the Alexandria database"}, "values": {"plasma_frequency_eV": 5.07, "rms_fermi_velocity_1e5_m_per_s": 5.36, "resistivity_times_mean_free_path_1e-16_ohm_m2": 10.9, "lowest_plasma_frequency_eV": 4.67, "highest_plasma_frequency_eV": 5.26, "resistivity_times_mean_free_path_along_best_axis_1e-16_ohm_m2": 10.1, "resistivity_times_mean_free_path_along_worst_axis_1e-16_ohm_m2": 13.1}, "ground_state": {"method": "r²SCAN", "program": "dft", "energy_above_hull_meV_per_atom": 8, "magnetic_order": "none"}, "notes_on_the_results": {"notes": ["The plasma frequency is 5.26 eV in the ab plane and 4.67 along c, with a root mean square of 5.07. On their own k-mesh, these sums have 0.48 states per eV and atom at the Fermi level.", "The resistivity times λ is 10.1 × 10⁻¹⁶ Ω m² in the ab plane and 13.1 along c, with a harmonic mean of 10.9."]}, "run_times": {"this_property": ["r²SCAN single point with band energies (12 atoms, 256 k-points, bands at 56 k-points): 20 s on 4 vCPUs (AMD EPYC).", "r²SCAN single point with band energies, 10 runs (12 atoms, 256 k-points): from 9 s (bands at 126 k-points) to 29 s (bands at 320 k-points) on 16 vCPUs (AMD EPYC), summing to 3.5 min.", "BoltzTraP2, band interpolation and Boltzmann transport, 5 runs (12 atoms, 13 bands): from 4 s (56 irreducible k-points) to 33 s (1,944 irreducible k-points) on 4 vCPUs (AMD EPYC), summing to 62 s.", "Together these used 61 vCPU-minutes."]}}